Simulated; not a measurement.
{"formula": "Na6CdF12", "space_group": "R-3", "property": "relaxed structure and formation energy", "method": {"name": "r²SCAN", "program": "dft", "known_error": "On oxides and halides in our tests, it missed measured formation enthalpies by 0.07 eV per atom and volumes by 1% on average. Its competing phases and elements may have used any of our builds. Put on one zero, their energies agreed within 0.13 meV per atom in nine of ten, but about one magnetic run in fifty ended in another state."}, "notes": ["The hull is built from a list of measured and predicted phases of these elements, in the same method. Most of those were relaxed by a learned potential and then loosely by DFT, which in a few left the potential's cell as it was.", "The states at the Fermi level are averaged over about 0.1 eV.", "A label such as F1 counts that element's sites, in the structure's order.", "The formation energy is relative to bcc Na, hcp Cd and F₂ molecules.", "Our list of phases has no other structure of this formula, so none was compared.", "r²SCAN can give a metal moments that are too large, or that the real one lacks, and can choose the wrong order."], "caution": "Some of these results are doubtful; see the notes after them.", "structure": {"cell": {"a": 10.039, "c": 9.133}, "sites": [["Na", "18f", 0.0569, 0.4706, 0.3193], ["Cd", "3a", 0, 0, 0], ["F", "18f", 0.0478, 0.2058, 0.8883], ["F", "18f", 0.0813, 0.2481, 0.3889]], "relaxed_in": "r²SCAN", "before_relaxation": {"source": "a calculated one from the Alexandria database", "space_group": "R-3", "cell": {"a": 10.231, "c": 9.369}, "sites": [["Na", "18f", 0.0581, 0.4731, 0.3215], ["Cd", "3a", 0, 0, 0], ["F", "18f", 0.0458, 0.2064, 0.8898], ["F", "18f", 0.0833, 0.2475, 0.3904]]}}, "values": {"formation_energy_eV_per_atom": -2.221, "energy_above_hull_meV_per_atom": 47, "cohesive_energy_eV_per_atom": 3.17, "band_gap_eV": 0.0, "states_at_fermi_level_per_eV_per_atom": 0.23, "unenhanced_sommerfeld_coefficient_mJ_per_K2_per_mol_of_atoms": 0.55, "density_g_per_cm3": 2.99, "volume_Å3_per_atom": 13.98, "magnetic_order": "ferromagnetic", "kind_of_order_is_decided_in_this_method": false, "net_moment_μB_per_formula_unit": 4.0, "dimensions_of_bonding": 3, "is_polar": false, "nearest_neighbours_Å": {"F–F": 1.99, "Cd–F": 2.13, "Na–F": 2.24}, "neighbours": {"Na": "7 F at 2.24 to 2.46 Å", "Cd": "6 F at 2.13 Å [CdF₆ octahedron, angles 81 to 99°]", "F1": "1 Cd at 2.13 Å and 3 Na (1 at 2.24, 1 at 2.27 and 1 at 2.31 Å)", "F2": "1 F at 1.99 Å and 4 Na at 2.30 to 2.46 Å"}, "shortest_distances_of_other_pairs_Å": {"Na–Cd": 3.44, "Na–Na": 3.45}, "lowest_mixture_of_other_formulas": [{"formula": "NaF", "space_group": "Fm-3m", "share_of_atoms": 0.632, "formation_energy_eV_per_atom": -2.951, "structure_is_from": "the Materials Project"}, {"formula": "F2", "space_group": "C2/c", "share_of_atoms": 0.21, "formation_energy_eV_per_atom": -0.048, "structure_is_from": "the Materials Project"}, {"formula": "CdF2", "space_group": "Fm-3m", "share_of_atoms": 0.158, "formation_energy_eV_per_atom": -2.495, "structure_is_from": "the Materials Project"}], "energy_above_that_mixture_meV_per_atom": 47}, "notes_on_the_results": {"notes": ["DFT reaches this structure both by itself and after a learned potential has taken the relaxation's first steps. No distortion of lower symmetry was looked for, except any that an order of spins or orbitals brings, so the crystal may be unstable against one.", "Through its 7 F, Na shares edges with 8 Na and 1 Cd, and corners with 2 Na and 1 Cd. Through its 6 F, Cd shares edges with 6 Na, and corners with 6 Na.", "The magnetic order is undecided, since the lowest states are too close to rank with confidence.", "Its Fermi level lies about 0.2 eV below a gap of about 0.3 eV, with 1 hole between them for every 19 atoms. The crystal's carriers and moments are those of holes in its anions' p bands. A functional without exact exchange spreads such holes too far, and so can a hybrid on the same symmetric structure. A real crystal would probably trap them, on single anions or in bonds between two, and not be a magnetic metal."]}, "run_times": {"relaxation_and_ground_state": ["The learned potential PET-MAD, first guess at the structure, which DFT may not use (19 atoms): 19 s on 4 vCPUs (Intel Xeon).", "r²SCAN single point, 3 runs (19 atoms): from 12 s (5×5×5 k-mesh, light settings) to 26 s (54 k-points, spin-polarised) on 4 vCPUs (Intel Xeon), summing to 60 s.", "r²SCAN single point, 17 runs (spin-polarised): from 9 s (19 atoms, 5×5×5 k-mesh, light settings) to 80 s (19 atoms, 325 k-points) on 16 vCPUs, summing to 9.9 min.", "r²SCAN relaxation, 2 runs (19 atoms, spin-polarised): 26 s (4×4×4 k-mesh, 5 steps) and 42 s (160 k-points, 11 steps) on 16 vCPUs (Intel Xeon).", "r²SCAN single point, 2 runs (19 atoms, 5×5×5 k-mesh, spin-polarised, light settings): 59 s to 1.7 min each on 16 vCPUs (Intel Xeon).", "r²SCAN single point with band energies, 2 runs (19 atoms, 325 k-points, spin-polarised): 9 s (bands at 6 k-points) and 62 s (bands at 172 k-points) on 16 vCPUs.", "Together these used 4.0 vCPU-hours."]}}